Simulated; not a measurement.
{"formula": "Sr2V3O9", "space_group": "P2_1/c", "property": "dielectric response", "method": {"name": "r²SCAN+U (U = 1 eV on V) finite displacements for the vibrations and the Born charges, by forces and Berry phases, and HSE06 perturbation theory for the electronic permittivity, at 0 K, in its magnetic order", "program": "dft", "known_error": "In our tests of this method on magnetic insulators in which HSE06 gave a value, most of them with a U, the electronic permittivity was typically 5% from the measured one (12 crystals, whose mean errors reached 10%), and the static one typically 7% (15, many measured at room temperature, whose mean errors reached 21%)."}, "notes": ["Perturbation theory here doesn't take r²SCAN with spin, so the electronic permittivity is HSE06's, on the same structure.", "The indices and the reflectance, at normal incidence, hold well below the gap and above the vibrations, and the polarisability is by Clausius and Mossotti's relation. A single permittivity is a mean over directions, and the single index and the reflectance follow from the mean electronic permittivity. The principal indices are listed lowest first, and the birefringence is their spread.", "Tensors have x along a and y in the plane of a and b, and a Born tensor is that of the atom at its site's listed position, with a row for each direction of the field. An element's sites are numbered in the structure's order.", "The listed frequencies are harmonic, at Γ and transverse, with each degenerate set given once. Stability away from Γ wasn't calculated.", "The remaining notes are on the crystal's structure and ground state.", "r²SCAN+U can choose the wrong magnetic order, or give one to a crystal that really has none.", "A U can give moments to a compound with one d electron that really has none, as it does the metal SrVO₃, and VO₂, whose ions really pair."], "caution": "Some of these results are doubtful; see the notes after them.", "values": {"static_permittivity": 13.4, "electronic_permittivity": 3.86, "ionic_permittivity": 9.53, "refractive_index": 1.96, "principal_refractive_indices": [1.936, 1.978, 1.978], "birefringence": 0.042, "reflectance_below_the_gap": 0.106, "electronic_polarisability_Å3_per_formula_unit": 21.6, "static_permittivity_tensor": [[13.0, 0, -1.7], [0, 13.5, 0], [-1.7, 0, 13.7]], "electronic_permittivity_tensor": [[3.81, 0, 0.08], [0, 3.91, 0], [0.08, 0, 3.85]], "born_charges_e": [{"site": "Sr1", "mean": 2.62, "tensor": [[2.73, 0.01, -0.29], [-0.01, 2.73, -0.01], [-0.11, 0.01, 2.4]]}, {"site": "Sr2", "mean": 2.9, "tensor": [[2.7, -0.07, 0.43], [0.02, 3.17, 0], [0.03, 0.21, 2.82]]}, {"site": "V1", "mean": 3.84, "tensor": [[3.43, 0.02, -0.26], [-0.01, 4.28, 0.05], [-0.28, -0.02, 3.82]]}, {"site": "V2", "mean": 4.86, "tensor": [[4.75, 0.63, -0.57], [0.62, 4.4, -0.35], [0.46, -0.11, 5.41]]}, {"site": "V3", "mean": 3.86, "tensor": [[4.13, -0.03, 1.07], [0.01, 3.84, 0.06], [0.24, 0.1, 3.61]]}, {"site": "O1", "mean": -2.11, "tensor": [[-2.84, 1.2, -1.27], [0.96, -1.66, 0.69], [-1.2, 0.88, -1.84]]}, {"site": "O2", "mean": -1.79, "tensor": [[-1.46, -0.54, -0.56], [-0.73, -2.06, -0.95], [-0.7, -0.81, -1.85]]}, {"site": "O3", "mean": -1.84, "tensor": [[-2.01, -0.82, 0.51], [-1.05, -1.89, 0.56], [0.57, 0.57, -1.63]]}, {"site": "O4", "mean": -2.17, "tensor": [[-1.84, 0.58, 0.62], [0.63, -2.91, -1.06], [0.58, -1.13, -1.77]]}, {"site": "O5", "mean": -2.19, "tensor": [[-1.61, 0.09, 1.06], [0.03, -1.46, -0.23], [1.11, -0.4, -3.5]]}, {"site": "O6", "mean": -2.18, "tensor": [[-1.89, -0.69, 0.69], [-0.72, -2.68, 1.19], [0.64, 1.31, -1.98]]}, {"site": "O7", "mean": -1.87, "tensor": [[-2.11, 0.83, 0.52], [1.07, -1.86, -0.55], [0.71, -0.55, -1.64]]}, {"site": "O8", "mean": -1.79, "tensor": [[-1.39, 0.51, -0.51], [0.7, -2.09, 0.95], [-0.7, 0.86, -1.88]]}, {"site": "O9", "mean": -2.13, "tensor": [[-2.62, -1.26, -1.43], [-1.05, -1.81, -0.86], [-1.36, -1.0, -1.97]]}], "infrared_active_frequencies_cm-1": [14, 59, 67, 68, 69, 77, 98, 103, 109, 120, 123, 126, 127, 135, 140, 141, 146, 147, 158, 171, 175, 176, 181, 187, 193, 197, 200, 213, 216, 219, 225, 244, 254, 258, 258, 263, 271, 279, 280, 296, 305, 310, 318, 323, 344, 348, 356, 357, 360, 372, 377, 382, 386, 389, 407, 409, 422, 424, 424, 459, 464, 478, 482, 725, 744, 767, 772, 796, 802, 809, 833, 837, 837, 875, 879, 887, 907, 907, 921, 953, 975], "permittivity_that_each_adds": [0.0, 0.0, 0.01, 0.0, 0.01, 1.96, 0.01, 0.07, 0.2, 0.01, 0.05, 0.16, 0.08, 0.23, 1.34, 0.55, 0.55, 0.24, 0.0, 0.45, 0.0, 0.06, 0.0, 0.0, 0.01, 0.0, 0.02, 0.03, 0.0, 0.01, 0.04, 0.01, 0.0, 0.01, 0.03, 0.0, 0.2, 0.27, 0.0, 0.03, 0.08, 0.01, 0.15, 0.04, 0.29, 0.01, 0.36, 0.01, 0.0, 0.09, 0.01, 0.06, 0.03, 0.09, 0.0, 0.02, 0.0, 0.0, 0.0, 0.11, 0.12, 0.01, 0.02, 0.3, 0.05, 0.27, 0.38, 0.0, 0.02, 0.03, 0.0, 0.12, 0.04, 0.0, 0.02, 0.0, 0.09, 0.0, 0.02, 0.0, 0.0], "other_optical_frequencies_cm-1": [36, 36, 51, 71, 76, 85, 89, 90, 99, 109, 113, 114, 123, 125, 127, 132, 141, 144, 148, 155, 163, 170, 171, 175, 178, 181, 197, 201, 205, 208, 210, 225, 231, 232, 247, 249, 258, 264, 269, 275, 290, 299, 306, 306, 312, 322, 330, 350, 350, 359, 364, 374, 376, 382, 390, 393, 397, 399, 410, 412, 425, 427, 460, 473, 480, 496, 725, 747, 772, 788, 788, 809, 819, 846, 847, 866, 871, 881, 882, 907, 908, 935, 935, 977], "highest_polar_longitudinal_frequency_cm-1": 978}, "structure": {"cell": {"a": 6.96, "b": 16.252, "c": 7.291, "beta": 116.02}, "sites": [["Sr", "4e", 0.2479, 0.1254, 0.5004], ["Sr", "4e", 0.2497, 0.5483, 0.4968], ["V", "4e", 0.2492, 0.579, 0.9988], ["V", "4e", 0.25, 0.7445, 0.717], ["V", "4e", 0.2511, 0.1601, 0.0014], ["O", "4e", 0.0527, 0.2232, 0.8328], ["O", "4e", 0.0537, 0.5192, 0.8362], ["O", "4e", 0.1419, 0.0973, 0.1154], ["O", "4e", 0.1546, 0.6403, 0.1405], ["O", "4e", 0.2427, 0.7126, 0.4993], ["O", "4e", 0.3492, 0.6384, 0.8587], ["O", "4e", 0.3638, 0.0989, 0.8878], ["O", "4e", 0.4399, 0.518, 0.1626], ["O", "4e", 0.444, 0.2257, 0.1688]], "relaxed_in": "r²SCAN+U (U = 1 eV on V)", "starting_structure": "a calculated one from the Alexandria database"}, "ground_state": {"method": "r²SCAN+U", "program": "dft", "energy_above_hull_meV_per_atom": 0, "magnetic_order": "antiferromagnetic"}, "notes_on_the_results": {"notes": ["Of the 9.53 that the ions add to the mean permittivity, 1.96 comes from the vibration at 77 cm⁻¹ (kinetic energy 47% Sr, 35% O and 18% V) and 1.34 from that at 140 cm⁻¹ (56% Sr, 29% O and 15% V). The polar vibrations' mean frequency, weighted by what each adds and taken over inverse squares, is 131 cm⁻¹.", "The lowest optical vibration's kinetic energy is 53% Sr and 39% O, and the highest one's 80% O and 20% V.", "The lowest frequency is too near zero to tell whether the crystal would distort, since for such a vibration a real one under 20 cm⁻¹ can't be told from an imaginary one.", "The structure's symmetry forbids piezoelectricity.", "For comparison, the crystal was relaxed again and calculated wholly in PBEsol, with a U of 2.4 eV on V. Its volume there is 1.3% smaller. Its gap on the k-mesh is then 1.50 eV. That gives a mean electronic permittivity of 4.51 and no firm static one, with the lowest vibration at 8i cm⁻¹. That relaxation, and any run in PBEsol with phonons or Berry phases, count in this record's times, but not in its values."]}, "run_times": {"this_property": ["r²SCAN+U finite-difference Γ-point phonons with their ground state (112 atoms, 12 k-points, spin-polarised): 3.1 h on 16 vCPUs (Intel Xeon).", "r²SCAN+U single point with Berry-phase polarisation, 85 runs (112 atoms, 24 k-points, spin-polarised): 3.4 to 17 min each on 16 vCPUs, summing to 12 h.", "HSE06 single point (112 atoms, 4 k-points, spin-polarised): 49 min on 32 vCPUs (Intel Xeon).", "HSE06 DFPT permittivity and Born charges with their ground state (112 atoms, 4 k-points, further k-points of its own for the field's response, spin-polarised): 83 min on 32 vCPUs (Intel Xeon).", "PBEsol+U single point, 3 runs (112 atoms, spin-polarised): from 29 s (8 k-points) to 2.2 min (36 k-points) on 16 vCPUs (AMD EPYC), summing to 3.2 min.", "PBEsol+U search for the lowest filling of the orbitals (112 atoms, 3 k-points, spin-polarised, light settings): 4.5 min on 16 vCPUs (Intel Xeon).", "PBEsol+U relaxation (112 atoms, 8 k-points, spin-polarised, 6 steps): 47 s on 16 vCPUs (AMD EPYC).", "PBEsol+U single point with band energies, 2 runs (112 atoms, 36 k-points, spin-polarised): 2.1 min (bands at 5 k-points) and 3.3 min (bands at 28 k-points) on 16 vCPUs (AMD EPYC).", "PBEsol+U DFPT Γ-point phonons, permittivity and Born charges with their ground state (112 atoms, 20 k-points, further k-points of its own for the field's response, spin-polarised): 6.3 h on 16 vCPUs (Intel Xeon).", "Together these used 414 vCPU-hours."]}}